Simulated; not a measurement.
{"formula": "In2O3", "space_group": "Pbca", "property": "Bader charges", "method": {"name": "r²SCAN, with Bader's analysis of the density", "program": "our DFT code", "known_error": "In our tests on over 100 crystals, our DFT code's and VASP's mean charges of an element differed by 0.01 e in the median, and by about 0.3 e at most, in perchlorates, where our DFT code's match a calculation with all the electrons."}, "notes": ["A Bader charge is not an oxidation state: in a salt it's usually smaller, and in an alloy it also counts how the atoms share the space.", "Our own script averages the atoms' charges, and gives any maximum of the density on a bond between two like atoms of a non-metal or metalloid to those atoms.", "The remaining notes are on the crystal's structure and ground state.", "A real form can lie above another if it is made at high pressure or temperature. DFT can also misrank two forms, as r²SCAN puts rutile above anatase, and hcp Co above bcc.", "The gap of an oxide of Zn, Cd, In or tetravalent Sn in r²SCAN is often half the real one."], "caution": "The crystal's structure or ground state is in some doubt; see the notes after the results.", "structure": {"cell": {"a": 5.515, "b": 5.701, "c": 15.948}, "sites": [["In", "8c", 0.0001, 0.2026, 0.0707], ["In", "8c", 0.0025, 0.2432, 0.8182], ["O", "8c", 0.141, 0.1218, 0.2018], ["O", "8c", 0.1468, 0.6588, 0.5523], ["O", "8c", 0.2058, 0.5246, 0.8753]], "relaxed_in": "r²SCAN", "starting_structure": "a calculated one from the Materials Project"}, "values": {"mean_charges_e": {"In": 1.95, "O": -1.3}, "mean_basin_volumes_Å3": {"In": 12.0, "O": 12.9}}, "ground_state": {"method": "r²SCAN", "program": "our DFT code", "energy_above_hull_meV_per_atom": 32, "magnetic_order": "none"}, "notes_on_the_results": {"notes": ["The remaining notes are on the crystal's structure and ground state.", "The crystal lies 32 meV per atom above another structure of this formula, a measured one (COD 2310009) in space group Ia-3."]}, "run_times": {"this_property": ["Our DFT code, r²SCAN single point with Bader charges (40 atoms, 80 k-points): 14 s on 16 vCPUs (AMD EPYC)."]}}